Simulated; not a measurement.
{"formula": "AlAs", "space_group": "F-43m", "property": "the optical frequencies, with the atoms that move in each", "method": {"name": "lattice dynamics at Γ, starting from the crystal as relaxed in vdW-DF2", "program": "VASP 6.6.1", "run_in": "vdW-DF2", "as_run": ["VASP calculated the vibrations at Γ from displacements in vdW-DF2, for the relaxed crystal."], "in_general": "The harmonic frequencies at the zone centre of the primitive cell are calculated in the ground state's own method and magnetic order, for a metal or an insulator. They leave out the longitudinal shift, anharmonicity and the rest of the zone, so they can't show that a crystal is stable. Against 15 or more crystals' measurements, r²SCAN's and HSE06's highest frequency was typically 2 or 3% off, more if soft. Our DFT code gives the force constants, or VASP the forces on displaced atoms, from which our own scripts take them. The scripts impose the crystal's symmetry and the acoustic sum rule, and find the modes."}, "notes": ["VASP calculated the vibrations at Γ from displacements in vdW-DF2, for the relaxed crystal."], "structure": {"cell": {"a": 5.828}, "sites": [["Al", "4a", 0, 0, 0], ["As", "4c", 0.25, 0.25, 0.25]], "relaxed_in": "vdW-DF2", "starting_structure": "a measured one from the Crystallography Open Database"}, "values": {"lowest_optical_vibration_at_Γ_in_cm⁻¹": 329, "highest_vibration_at_Γ_without_the_longitudinal_shift_in_cm⁻¹": 329}, "notes_on_the_results": {"notes": ["Optical vibrations at Γ in cm⁻¹: 329 (×3). Its kinetic energy is 74% Al and 26% As. In a polar crystal these are the transverse frequencies.", "Each element's frequency in cm⁻¹, if one of its atoms moved in every primitive cell, all in step, with the other atoms held, as a root mean square over sites and directions: Al 282 and As 169. The root mean square of all the frequencies at Γ, with the three acoustic ones as zero, is 233 cm⁻¹."]}, "run_times": {"this_calculation": ["VASP, vdW-DF2 forces in one displaced cell for Γ phonons, 2 runs (2 atoms, 432 k-points): 22 to 27 s each on 16 vCPUs (AMD EPYC)."]}}